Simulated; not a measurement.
{"formula": "OsP2", "space_group": "Pnnm", "property": "relaxed structure and ground state", "method": {"name": "rVV10", "program": "VASP 6.6.1", "in_general": "The crystal is relaxed with density functional theory in VASP, a plane-wave PAW code, using rVV10, a nonlocal van der Waals functional, with spin. DFT starts from a learned potential's guess (PET-MAD or PET-OMat) where that lies near the starting structure, and from the starting structure too where the guess goes far. A few collinear magnetic orders are tried wherever a moment survives, and the relaxation keeps the starting symmetry unless such an order lowers it. All this is at 0 K, for perfectly ordered crystals, without zero-point energy, spin–orbit coupling or a Hubbard U. VASP gives the energies, forces and stresses, and our own optimiser moves the atoms and the cell, with the stress corrected for the finite cutoff."}, "structure": {"cell": {"a": 5.17, "b": 5.99, "c": 2.991}, "sites": [["Os", "2a", 0, 0, 0], ["P", "4g", 0.1626, 0.373, 0]], "relaxed_in": "rVV10", "starting_structure": "a measured one from the Crystallography Open Database", "before_relaxation": {"space_group": "Pnnm", "cell": {"a": 5.101, "b": 5.902, "c": 2.918}, "sites": [["Os", "2a", 0, 0, 0], ["P", "4g", 0.1634, 0.3723, 0]]}}, "values": {"volume_Å3_per_atom": 15.44, "density_g_per_cm3": 9.04, "formation_energy_eV_per_atom": -0.46, "band_gap_eV": 0.72, "least_direct_gap_eV": 0.91, "magnetic_order": "none"}, "measured": ["Measured at an unlisted temperature: a = 5.101 Å, b = 5.902 Å and c = 2.918 Å (Acta Chemica Scandinavica A 31, 253, 1977; COD 9009916). The relaxed volume is 5.4% larger. In the measured cell, the relaxed fractional coordinates put every atom within 0.01 Å of its measured place."], "notes_on_the_results": {"notes": ["Relaxed OsP₂: space group Pnnm, 6 atoms in the primitive cell, 15.44 Å³ per atom, 9.04 g/cm³", "Neighbours: Os has 6 P (2 at 2.39 and 4 at 2.42 Å) and 2 Os at 2.99 Å [OsP₆ octahedron, angles 76 to 104°]. P has 1 P at 2.27 Å and 3 Os (1 at 2.39 and 2 at 2.42 Å).", "Formation energy: −0.460 eV per atom, from hcp Os (space group P6_3/mmc) and black P (space group Cmce; measured enthalpies start from red P or else from white P, which lies higher).", "Magnetism: no moments survive from a start with parallel spins.", "Band gap (rVV10): 0.72 eV, indirect, from a point near k = (0.01, 0.36, 0.18) to a point near k = (0, 0, 0.14). The least direct gap is 0.91 eV, at Γ. Here k is in the reciprocal axes of the conventional cell."]}, "run_times": {"this_calculation": ["The learned potential PET-MAD, first guess at the structure, which DFT may not use (6 atoms): 11 s on 4 vCPUs (AMD EPYC).", "VASP, rVV10 single point, 3 runs (6 atoms): from 25 s (54 k-points, spin-polarised, light settings) to 40 s (224 k-points) on 16 vCPUs (AMD EPYC), summing to 91 s.", "The learned potential PET-OMat, finite-difference Hessian to precondition DFT's relaxation (6 atoms): 12 s on 4 vCPUs (AMD EPYC).", "VASP, rVV10 relaxation (6 atoms, 108 k-points, 4 steps): 69 s on 16 vCPUs (Intel Xeon).", "VASP, rVV10 single point with band energies (6 atoms, 224 k-points, bands at 285 k-points): 73 s on 16 vCPUs (AMD EPYC).", "Together these used 64 vCPU-minutes."]}}